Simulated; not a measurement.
{"material": "ZrZn₂ on 3C-SiC(001)", "family": "contacts to silicon carbide", "design": {"semiconductor": "3C-SiC", "face": "(001)", "contact": "ZrZn2"}, "name": "ZrZn₂ on 3C-SiC(001)", "semiconductor": "3C-SiC", "semiconductor_face": "(001)", "contact": "ZrZn2", "contact_structure": "relaxed from COD 1540924", "contact_space_group": "Fd-3m", "spin": "none, so any magnetic order is left out", "terminating_element": null, "segregated_element": null, "method": "Periodic cells of alternating semiconductor and contact, each with two interfaces and its own orientation of the contact, which takes the strain. The learned potential PET-MAD chose each cell's endings and arrangement. Our DFT code then relaxed all but the semiconductor's middle in r²SCAN (PAW, 480 eV). A barrier joins r²SCAN's Fermi level to the bulk's HSE06 band edges through the electrostatic potential in that middle, with spin–orbit coupling in the valence edge. It and the interface energy are means of the cell's two interfaces. The interface energy is against the bulk semiconductor and the strained contact, whose strain energy is the learned potential's, at the chemical potentials given, which are in the middle of any range that is left free, and against the pure element for any added atoms. That with no reservoir has each cell at the potentials that favour it least, of those that the two crystals allow. A relaxation has settled once its forces are under 0.12 eV/Å and the next step promises under 0.03 eV, or once they are under 0.35 eV/Å and two steps have gained under 0.03 eV.", "check_against_measurements": {"summary": "This method failed its comparison with measurements on such contacts. Against 8 published barriers of cleanly laid or reacted contacts on bare 6H-SiC, it was 0.39 eV off (root mean square), and 0.18 eV too high on average. Seven more, on oxygen-covered 3C-SiC, were 0.71 eV too low. Over all 15, the difference between two contacts was 0.51 eV off, which is worse than the 0.41 eV of predicting none, and had the right sign in only 12 of 23 pairs that differ by 0.2 eV or more. Most compounds, and interface energies, are unchecked. The calculated gaps are 0.11 to 0.14 eV under the measured ones in Hara's thesis (Kyoto University). So these values are this method's, and aren't known to be a real contact's.", "properties": {}}, "notes": ["with one cell, the barrier is that of the arrangement found, and another search could give a different one", "every interface is clean and at 0 K; the search lets the outer 3 to 4 Å of each crystal mix, which for a reactive metal can take up most or all of the contact, as that may be only 11 Å thick", "the search is short and can miss the lowest arrangement, and the barriers have no image lowering or band bending", "the k-mesh is shifted to leave out the zone's centre, so states at a band's very edge aren't sampled; a negative barrier means that the Fermi level lies in the band, and its size is rough", "VASP supplied the band edges' small steps from the k-mesh to the true extrema, and the spin–orbit shift"], "electron_barrier_eV": 0.59, "hole_barrier_eV": 1.63, "hse06_band_gap_eV": 2.22, "interface_energy_J_per_m2": 1.62, "interface_energy_with_no_reservoir_J_per_m2": 1.96, "values_are": "means over the cells", "cells_without_a_result": 0, "barrier_standard_error_eV": 0.27, "barrier_standard_error_is": "from the 0.27 eV by which such a contact's cells usually scatter", "chemical_potentials_against_the_elements_eV": {"Si": -0.36, "C": -0.36, "Zr": -0.5, "Zn": -0.25}, "cells": [{"contact_face": "(100)", "contact_strains_percent": [-6.2, -6.2], "area_angstrom2": 47.4, "formula": "C45Si48Zn28Zr16", "electron_barrier_eV": 0.59, "hole_barrier_eV": 1.63, "interface_energy_J_per_m2": 1.62, "rough_electron_barriers_at_the_semiconductors_upper_and_lower_faces_from_the_field_in_its_middle_eV": [0.53, 0.64], "k_mesh": [4, 4, 1], "largest_force_eV_per_angstrom": 0.108, "relaxation_settled": true, "thickest_mixed_layer_angstrom": 0.0, "contact_atoms": 44, "contact_atoms_over_3.6_angstrom_from_the_semiconductors": 28, "structure_from_the_learned_potential": {"lattice_angstrom": [[3.079, 6.157, 0.0], [-6.157, 3.079, 0.0], [2.313, -2.311, 35.088]], "species": ["Zn", "Zn", "Zn", "Zn", "Zr", "Zr", "Zn", "Zn", "Zn", "Zn", "Zr", "Zr", "Si", "Si", "Si", "Si", "C", "C", "C", "C", "C", "Si", "Si", "Si", "Si", "Si", "C", "C", "C", "C", "C", "Si", "Si", "Si", "Si", "Si", "C", "C", "C", "C", "C", "Si", "Si", "Si", "Si", "Si", "C", "C", "C", "C", "C", "Si", "Si", "Si", "Si", "Si", "C", "C", "C", "C", "C", "Si", "Si", "Si", "Si", "Si", "C", "C", "C", "C", "C", "Si", "Si", "Si", "Si", "Si", "C", "C", "C", "C", "C", "Si", "Si", "Si", "Si", "Si", "C", "C", "C", "C", "C", "Si", "Si", "Si", "Si", "Si", "C", "C", "C", "C", "C", "Si", "Si", "Si", "Si", "Zr", "Zr", "Zn", "Zn", "Zn", "Zn", "Zr", "Zr", "Zn", "Zn", "Zn", "Zn", "Zr", "Zr", "Zn", "Zn", "Zn", "Zn", "Zr", "Zr", "Zn", "Zn", "Zn", "Zn", "Zr", "Zr", "Zn", "Zn", "Zn", "Zn", "Zr", "Zr"], "cartesian_positions_angstrom": [[0.377, 4.246, -14.343], [-3.462, 8.082, -14.341], [-1.94, 3.47, -14.3], [-4.224, 2.703, -14.299], [0.827, 6.921, -13.276], [-3.911, 5.41, -13.276], [-1.151, 5.04, -12.502], [-1.931, 7.292, -12.502], [-0.354, 2.711, -12.465], [-5.812, 3.463, -12.465], [-3.083, 3.084, -11.447], [1.537, 4.623, -10.894], [-4.902, 4.759, -10.404], [-1.261, 1.406, -10.405], [-1.243, 4.687, -10.217], [-1.843, 7.633, -10.216], [-1.577, 3.058, -9.315], [-4.584, 3.107, -9.317], [1.525, 3.104, -9.236], [1.552, 6.141, -9.237], [-1.54, 6.161, -9.139], [0.001, 3.095, -8.195], [-3.08, 9.229, -8.195], [-3.08, 3.083, -8.174], [-3.122, 6.152, -8.156], [0.042, 6.17, -8.157], [0.0, 1.544, -7.095], [-3.075, 7.703, -7.082], [-0.005, 4.62, -7.082], [-3.074, 1.556, -7.076], [-3.084, 4.608, -7.076], [-4.624, 4.616, -5.991], [-1.533, 1.546, -5.992], [1.539, 4.62, -5.99], [-1.539, 7.7, -5.989], [-1.54, 4.619, -5.989], [-4.621, 3.079, -4.898], [1.541, 3.079, -4.902], [1.537, 6.161, -4.902], [-1.537, 3.081, -4.898], [-1.54, 6.159, -4.902], [0.0, 6.157, -3.81], [-3.079, 3.079, -3.81], [-3.079, 6.157, -3.81], [0.0, 0.0, -3.81], [0.0, 3.079, -3.81], [-3.079, 1.539, -2.721], [-3.079, 4.618, -2.721], [-3.079, 7.696, -2.721], [0.0, 1.539, -2.721], [0.0, 4.618, -2.721], [1.539, 4.618, -1.633], [-1.539, 1.539, -1.633], [-1.539, 4.618, -1.633], [-1.539, 7.696, -1.633], [-4.618, 4.618, -1.633], [1.539, 6.157, -0.544], [-1.539, 3.079, -0.544], [-1.539, 6.157, -0.544], [-4.618, 3.079, -0.544], [1.539, 3.079, -0.544], [-3.079, 6.157, 0.544], [0.0, 0.0, 0.544], [0.0, 3.079, 0.544], [0.0, 6.157, 0.544], [-3.079, 3.079, 0.544], [-3.079, 7.696, 1.633], [0.0, 1.539, 1.633], [0.0, 4.618, 1.633], [-3.079, 1.539, 1.633], [-3.079, 4.618, 1.633], [-1.539, 4.618, 2.721], [-1.539, 7.696, 2.721], [-4.618, 4.618, 2.721], [1.539, 4.618, 2.721], [-1.539, 1.539, 2.721], [-1.539, 6.157, 3.81], [-4.618, 3.079, 3.81], [1.539, 3.079, 3.81], [1.539, 6.157, 3.81], [-1.539, 3.079, 3.81], [-0.001, 3.072, 4.896], [0.0, 6.155, 4.904], [-3.076, 3.082, 4.896], [-3.077, 6.157, 4.904], [-0.001, -0.004, 4.903], [-0.016, 4.598, 5.986], [-3.062, 1.555, 5.986], [-3.085, 4.616, 5.994], [0.006, 1.536, 5.993], [-3.079, 7.694, 5.999], [1.506, 4.606, 7.079], [-1.506, 7.701, 7.079], [-4.618, 4.614, 7.078], [-1.547, 4.626, 7.094], [-1.529, 1.524, 7.095], [-1.506, 6.168, 8.106], [1.508, 6.138, 8.107], [-1.539, 3.075, 8.168], [1.511, 3.031, 8.218], [-4.59, 3.118, 8.218], [-3.004, 6.512, 9.099], [-3.151, 8.866, 9.101], [-3.009, 2.781, 9.33], [-0.071, 3.371, 9.332], [0.003, 6.159, 9.751], [-4.618, 4.616, 10.34], [-1.15, 1.901, 11.224], [-1.933, 4.259, 11.226], [-2.734, 6.569, 11.446], [2.731, 5.752, 11.448], [0.642, 3.88, 12.14], [-3.721, 2.281, 12.14], [0.395, 1.176, 13.186], [-3.474, 4.984, 13.188], [-1.162, 5.774, 13.211], [1.16, 6.545, 13.212], [-3.079, 7.699, 14.118], [-1.539, 3.082, 14.153], [0.388, 5.004, 15.084], [-4.234, 3.463, 15.077], [-0.387, 7.313, 15.085], [1.155, 2.698, 15.077], [-0.763, 0.767, 16.048], [-2.316, 5.398, 16.047], [-2.693, 2.698, 16.984], [1.924, 4.236, 16.988], [-0.386, 3.465, 16.983], [-1.924, 8.087, 16.989], [-4.624, 4.626, 17.928], [0.008, 6.159, 17.925], [-1.154, 1.929, 18.897], [-2.692, 6.547, 18.882], [-1.922, 4.236, 18.881], [2.695, 5.775, 18.899], [0.771, 3.854, 19.858], [-3.846, 2.313, 19.82]]}, "structure_relaxed_in_r2scan": {"lattice_angstrom": [[3.079, 6.157, 0.0], [-6.157, 3.079, 0.0], [2.31, -2.309, 35.249]], "species": ["Zn", "Zn", "Zn", "Zn", "Zr", "Zr", "Zn", "Zn", "Zn", "Zn", "Zr", "Zr", "Si", "Si", "Si", "Si", "C", "C", "C", "C", "C", "Si", "Si", "Si", "Si", "Si", "C", "C", "C", "C", "C", "Si", "Si", "Si", "Si", "Si", "C", "C", "C", "C", "C", "Si", "Si", "Si", "Si", "Si", "C", "C", "C", "C", "C", "Si", "Si", "Si", "Si", "Si", "C", "C", "C", "C", "C", "Si", "Si", "Si", "Si", "Si", "C", "C", "C", "C", "C", "Si", "Si", "Si", "Si", "Si", "C", "C", "C", "C", "C", "Si", "Si", "Si", "Si", "Si", "C", "C", "C", "C", "C", "Si", "Si", "Si", "Si", "Si", "C", "C", "C", "C", "C", "Si", "Si", "Si", "Si", "Zr", "Zr", "Zn", "Zn", "Zn", "Zn", "Zr", "Zr", "Zn", "Zn", "Zn", "Zn", "Zr", "Zr", "Zn", "Zn", "Zn", "Zn", "Zr", "Zr", "Zn", "Zn", "Zn", "Zn", "Zr", "Zr", "Zn", "Zn", "Zn", "Zn", "Zr", "Zr"], "cartesian_positions_angstrom": [[0.384, 4.244, -14.365], [-3.471, 8.08, -14.364], [-1.947, 3.461, -14.317], [-4.217, 2.708, -14.317], [0.812, 6.915, -13.23], [-3.897, 5.408, -13.234], [-1.144, 5.037, -12.515], [-1.946, 7.289, -12.514], [-0.351, 2.719, -12.446], [-5.813, 3.452, -12.446], [-3.081, 3.083, -11.4], [1.538, 4.62, -10.877], [-4.923, 4.739, -10.372], [-1.241, 1.422, -10.372], [-1.207, 4.686, -10.228], [-1.859, 7.629, -10.228], [-1.58, 3.065, -9.316], [-4.578, 3.095, -9.315], [1.529, 3.08, -9.232], [1.549, 6.158, -9.231], [-1.539, 6.157, -9.161], [0.005, 3.094, -8.186], [-3.085, 9.222, -8.185], [-3.079, 3.08, -8.162], [-3.113, 6.142, -8.157], [0.035, 6.174, -8.156], [-0.001, 1.54, -7.09], [-3.075, 7.694, -7.078], [-0.004, 4.621, -7.077], [-3.076, 1.552, -7.07], [-3.081, 4.606, -7.069], [-4.624, 4.615, -5.989], [-1.534, 1.544, -5.988], [1.539, 4.618, -5.99], [-1.541, 7.696, -5.986], [-1.538, 4.62, -5.986], [-4.622, 3.078, -4.897], [1.541, 3.077, -4.9], [1.537, 6.158, -4.9], [-1.536, 3.08, -4.897], [-1.539, 6.158, -4.898], [0.0, 6.157, -3.81], [-3.079, 3.079, -3.81], [-3.079, 6.157, -3.81], [0.0, 0.0, -3.81], [0.0, 3.079, -3.81], [-3.079, 1.539, -2.721], [-3.079, 4.618, -2.721], [-3.079, 7.696, -2.721], [0.0, 1.539, -2.721], [0.0, 4.618, -2.721], [1.539, 4.618, -1.633], [-1.539, 1.539, -1.633], [-1.539, 4.618, -1.633], [-1.539, 7.696, -1.633], [-4.618, 4.618, -1.633], [1.539, 6.157, -0.544], [-1.539, 3.079, -0.544], [-1.539, 6.157, -0.544], [-4.618, 3.079, -0.544], [1.539, 3.079, -0.544], [-3.079, 6.157, 0.544], [0.0, 0.0, 0.544], [0.0, 3.079, 0.544], [0.0, 6.157, 0.544], [-3.079, 3.079, 0.544], [-3.079, 7.696, 1.633], [0.0, 1.539, 1.633], [0.0, 4.618, 1.633], [-3.079, 1.539, 1.633], [-3.079, 4.618, 1.633], [-1.539, 4.618, 2.721], [-1.539, 7.696, 2.721], [-4.618, 4.618, 2.721], [1.539, 4.618, 2.721], [-1.539, 1.539, 2.721], [-1.539, 6.157, 3.81], [-4.618, 3.079, 3.81], [1.539, 3.079, 3.81], [1.539, 6.157, 3.81], [-1.539, 3.079, 3.81], [-0.003, 3.073, 4.89], [0.0, 6.157, 4.9], [-3.076, 3.083, 4.89], [-3.077, 6.159, 4.897], [-0.002, -0.003, 4.897], [-0.017, 4.598, 5.98], [-3.061, 1.557, 5.98], [-3.083, 4.618, 5.98], [0.005, 1.537, 5.98], [-3.078, 7.696, 5.994], [1.505, 4.61, 7.066], [-1.505, 7.701, 7.066], [-4.618, 4.616, 7.055], [-1.555, 4.621, 7.083], [-1.522, 1.534, 7.083], [-1.519, 6.169, 8.1], [1.521, 6.142, 8.099], [-1.539, 3.077, 8.164], [1.51, 3.028, 8.203], [-4.588, 3.126, 8.202], [-3.008, 6.504, 9.095], [-3.148, 8.886, 9.096], [-3.02, 2.778, 9.326], [-0.058, 3.378, 9.326], [0.003, 6.158, 9.731], [-4.617, 4.617, 10.285], [-1.139, 1.892, 11.209], [-1.939, 4.269, 11.209], [-2.726, 6.572, 11.433], [2.727, 5.746, 11.435], [0.646, 3.906, 12.072], [-3.722, 2.255, 12.07], [0.402, 1.188, 13.169], [-3.481, 4.972, 13.165], [-1.16, 5.767, 13.224], [1.162, 6.552, 13.226], [-3.078, 7.695, 14.086], [-1.538, 3.086, 14.143], [0.394, 5.006, 15.111], [-4.235, 3.467, 15.109], [-0.395, 7.312, 15.109], [1.161, 2.697, 15.111], [-0.748, 0.769, 16.077], [-2.33, 5.395, 16.088], [-2.695, 2.695, 17.039], [1.922, 4.239, 17.049], [-0.388, 3.47, 17.04], [-1.919, 8.077, 17.048], [-4.636, 4.615, 18.026], [0.019, 6.163, 18.012], [-1.159, 1.928, 18.99], [-2.694, 6.548, 18.975], [-1.926, 4.235, 18.976], [2.694, 5.774, 18.991], [0.765, 3.858, 19.958], [-3.851, 2.309, 20.002]]}}], "notes_on_the_results": {"notes": ["the search could add or remove atoms at the chemical potentials given, as if from a reservoir, and the interface energy includes what that gained; had the two crystals been their only source, with pure elements left over, the same cells would give 1.96 J/m², or less if those elements reacted in turn"]}, "run_times": ["structure search with the learned potential PET-MAD (137 atoms): 605 s on 16 vCPUs (AMD EPYC).", "r²SCAN relaxation in our DFT code (137 atoms): 73 s on 16 vCPUs (Intel Xeon).", "r²SCAN single point in our DFT code (137 atoms): 770 s on 16 vCPUs (Intel Xeon)."]}